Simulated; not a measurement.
{"property": "hyperfine couplings of a paramagnetic defect, as ESR and ENDOR would see them", "host": "bulk hexagonal BN", "formula": "BN", "defect": "N on a site of B", "symbol": "N_B", "charge": -1, "spin_S": "1/2", "method": "Every coupling is calculated by DFT, and not measured, in the plane-wave PAW program VASP 6.6.1 (a patched build), with the tensors as in Szász, Hornos, Marsman and Gali (Phys. Rev. B 88, 075202). Each is under its method's name: the screened hybrid HSE06; DD-PBE0, an unscreened hybrid with a share of 1/ε∞ = 0.262 of exact exchange (with ε∞ from r²SCAN in our DFT code); the meta-GGA r²SCAN; or the GGA PBEsol. With less exact exchange a trapped carrier tends to spread further. The cell has 168 sites, on the measured lattice (Wyckoff, Crystal Structures, volume 1, 1963), with the Γ point alone, a cutoff of 400 eV and the PAW files B and N. The starting structure and the spin came from an earlier search over sites, shapes and spins, in r²SCAN and HSE06 in our DFT code. HSE06 relaxed it at that spin, aiming at forces under 0.05 eV/Å. Each method was then made self-consistent at that one structure and spin, from HSE06's orbitals. The contact term includes VASP's perturbative term for the core's polarisation at B and N, which VASP finds with a GGA's potential in every method. The calculation is scalar-relativistic, with no spin–orbit coupling, and so has no g shift and no orbital term. It has no vibrations either. Nuclear spins, moments and abundances are from EasySpin's table, after Stone (IAEA INDC(NDS)-0658 and 0650).", "lab_check": "For nuclei other than transition-metal guests' own, the method passed its check against 73 measured couplings of 45 centres: HSE06's median error in a coupling's size was 7%, with 65 within 30%. DD-PBE0's was 7%, r²SCAN's 10% and PBEsol's 19%. HSE06's median error in 16 measured quadrupole couplings' sizes was 8%, and 58 of 71 centres had the point group of their source's model. Signs weren't checked, and many of the measured values were read from abstracts or from others' tables. Another 8 measured centres have no finished calculation.", "known_error": "In tests in HSE06 on a few centres, the largest coupling of the atom with the most spin changed by up to 7% in a cell twice as large (5 centres, in SiC, AlN, Si₃N₄ and HfO₂), by up to 3% with a higher cutoff and finer grids (9 centres), and by under 1% when relaxed further (10). In the first two of those tests, weaker couplings changed by up to 11% and 6%. All of those were at the Γ point. For five more centres in smaller cells of InGaZnO₄, In₂O₃ and ZnO, three of them at a mean-value point, the higher cutoff and finer grids changed none by over 4%. In narrower gaps the spin reaches further, and the errors are larger: for Se⁺ in Si, in PBEsol, 512 sites on a mesh changed the nearest Si's coupling by about 20%, and a weaker one by over a factor of two. Each PAW file was tested on a few small radicals or free ions, against all-electron X2C in PySCF in the same functional, with the coupling's operator by our own code. Each isotope below has VASP's error in a for the worst test with s-like spin, and for the worst with pure p or d spin, whose a comes from polarisation alone, where there was such a test. Those errors are percentages of the all-electron HSE06 value, and a positive one lies on the side away from zero. With p or d spin, much of r²SCAN's and PBEsol's difference from HSE06 in a is this error in the core's treatment, so b and the atoms' spins compare the functionals more fairly. The field gradients weren't tested in that way. Quadrupole couplings of B, Zn, Ga, Ge and In may be somewhat off. Searching 61 defects again, with three times the random moves, found a lower state at 7 of their 183 stable charges (4%).", "definitions": "Couplings are for H = S·A·I, with the state's whole spin S, and include the sign of the isotope's magnetic moment. The isotropic part a is the contact term. The axial part b is half of the dipolar principal value of largest size, so an axial tensor has a + 2b along its axis and a − b across it. At g = 2, 28.0 MHz splits a line by 1 mT. Vzz is the electric field gradient's principal value of largest size, and η is |Vxx − Vyy|/|Vzz|. In the methods other than HSE06, b and Vzz are from the principal values whose axes lie nearest to HSE06's. An atom's spin is the net spin, in electrons, of all the space that is nearer to it than to any other atom, so a vacancy's is shared among its neighbours. The parts by angular momentum are those within its PAW sphere, which misses much of a diffuse orbital and can take in some of a neighbour's. Places are in Å from the defect's middle. They and the axes are in the Cartesian frame of the primitive cell below. A small v is a vacancy.", "notes": ["The search met a lower state, at this charge or another, in which the host had rearranged further or another defect had formed. That state wasn't taken as a start."], "structure_in_HSE06": {"in_words": "One N lies 0.64 Å from a 3-fold site of B, with 2 N at 1.42 Å.", "atoms_as_element_x_y_z_spin": ["N 0.00 0.00 0.00 0.62", "N -0.09 1.33 -0.50 0.02", "N 1.10 -0.74 -0.50 0.02", "N -1.56 -0.92 -1.23 0.17"]}, "spin_on_all_atoms_by_element": {"HSE06": {"B": 0.15, "N": 0.85}, "DD-PBE0": {"B": 0.15, "N": 0.85}, "r²SCAN": {"B": 0.17, "N": 0.83}, "PBEsol": {"B": 0.2, "N": 0.8}}, "isotopes": {"¹⁴N": {"I": "1", "γ/2π_MHz/T": 3.078, "Q_barn": 0.02044, "natural_abundance_percent": 99.632, "tests_on_radicals": {"with s-like spin": {"all_electron_a_in_HSE06_MHz": 127, "VASP's_error_percent": {"HSE06": 2, "r²SCAN": 13, "PBEsol": 5}}, "with pure p spin": {"all_electron_a_in_HSE06_MHz": 26.2, "VASP's_error_percent": {"HSE06": 6, "r²SCAN": 67, "PBEsol": 22}}, "VASP's_error_in_b_in_HSE06_percent": 3}}, "¹¹B": {"I": "3/2", "γ/2π_MHz/T": 13.663, "Q_barn": 0.04059, "natural_abundance_percent": 80.1, "tests_on_radicals": {"with s-like spin": {"all_electron_a_in_HSE06_MHz": 375, "VASP's_error_percent": {"HSE06": 1, "r²SCAN": 2, "PBEsol": 4}}, "with pure p spin": {"all_electron_a_in_HSE06_MHz": -22.0, "VASP's_error_percent": {"HSE06": 99, "r²SCAN": -81, "PBEsol": 5}}, "VASP's_error_in_b_in_HSE06_percent": 2}}}, "about_the_shells": "No symmetry was imposed on the runs. The approximate point group has those of the crystal's operations that keep the nearby atoms within 0.07 Å (0.2 Å in a flexible network, if its bonds match), and the main spins and their couplings within 15%, in HSE06 or on a mesh if one was run. Spins and tensors are averaged over it, since the supercell and its k-point often have less symmetry than the defect. Where they split like nuclei by more than that, the group found is too low. A shell is the nuclei of one element that lie about as far from the defect's middle and whose principal values match within about 5% of the largest, by symmetry or by chance. Its values are their mean, and its place, neighbours and axis are those of one of them. Only the defect's own atoms, those with the most spin and the most strongly coupled are given, and none that lies nearly as close to the defect's image in the next cell. The values are for one frozen structure, whose spin can be gathered on fewer atoms than ESR finds. A real centre that hops or tunnels between like distortions shows their average, and one on another of the host's sites may differ.", "approximate_point_group": "Cs", "shells": [{"nucleus": "¹⁴N", "count": 1, "role": "the defect's own and the one with the most spin in HSE06", "place_Å": "0.00 0.00 0.00", "neighbours": "2 N at 1.42 Å", "spin_on_each_atom": {"HSE06": 0.616, "DD-PBE0": 0.622, "r²SCAN": 0.593, "PBEsol": 0.516}, "spin_in_its_sphere_in_HSE06": {"s": 0.026, "p": 0.464}, "isotropic_a_MHz": {"HSE06": 53.5, "DD-PBE0": 54.0, "r²SCAN": 67.9, "PBEsol": 35.6}, "core's_part_of_a_in_HSE06_MHz": -37.6, "axial_b_MHz": {"HSE06": 37.9, "DD-PBE0": 38.2, "r²SCAN": 37.3, "PBEsol": 30.9}, "principal_values_in_HSE06_MHz": [129, 16.3, 15.0], "axis_of_b_in_HSE06": "0.65 0.38 0.65", "quadrupole_coupling_eQVzz/h_MHz": {"HSE06": 4.87, "DD-PBE0": 4.88, "r²SCAN": 4.86, "PBEsol": 4.67}, "η_in_HSE06": 0.13}, {"nucleus": "¹⁴N", "count": 1, "place_Å": "-1.56 -0.92 -1.23", "from_the_nearest_atom_with_the_most_spin_Å": 2.19, "neighbours": "2 B at 1.38 Å", "spin_on_each_atom": {"HSE06": 0.173, "DD-PBE0": 0.171, "r²SCAN": 0.182, "PBEsol": 0.2}, "spin_in_its_sphere_in_HSE06": {"s": 0.018, "p": 0.118}, "isotropic_a_MHz": {"HSE06": 50.1, "DD-PBE0": 50.0, "r²SCAN": 52.8, "PBEsol": 48.2}, "core's_part_of_a_in_HSE06_MHz": -8.14, "axial_b_MHz": {"HSE06": 9.14, "DD-PBE0": 9.04, "r²SCAN": 9.59, "PBEsol": 9.91}, "principal_values_in_HSE06_MHz": [68.4, 41.2, 40.7], "axis_of_b_in_HSE06": "0.82 0.48 0.31", "quadrupole_coupling_eQVzz/h_MHz": {"HSE06": -2.09, "DD-PBE0": -2.1, "r²SCAN": -1.97, "PBEsol": -1.73}, "η_in_HSE06": 0.96}, {"nucleus": "¹¹B", "count": 2, "place_Å": "2.36 -0.07 -0.58", "from_the_nearest_atom_with_the_most_spin_Å": 2.43, "neighbours": "3 N at 1.43 to 1.44 Å", "spin_on_each_atom": {"HSE06": 0.012, "DD-PBE0": 0.012, "r²SCAN": 0.012, "PBEsol": 0.012}, "spin_in_its_sphere_in_HSE06": {"s": 0.003, "p": 0.008}, "isotropic_a_MHz": {"HSE06": 15.4, "DD-PBE0": 15.5, "r²SCAN": 16.2, "PBEsol": 14.2}, "core's_part_of_a_in_HSE06_MHz": -1.07, "axial_b_MHz": {"HSE06": 2.09, "DD-PBE0": 2.11, "r²SCAN": 2.11, "PBEsol": 1.86}, "principal_values_in_HSE06_MHz": [19.5, 13.8, 12.8], "axis_of_b_in_HSE06": "0.84 0.30 -0.44", "quadrupole_coupling_eQVzz/h_MHz": {"HSE06": 3.55, "DD-PBE0": 3.58, "r²SCAN": 3.58, "PBEsol": 3.26}, "η_in_HSE06": 0.05}, {"nucleus": "¹¹B", "count": 2, "place_Å": "1.03 -2.20 -0.61", "from_the_nearest_atom_with_the_most_spin_Å": 2.5, "neighbours": "3 N at 1.45 to 1.48 Å", "spin_on_each_atom": {"HSE06": 0.032, "DD-PBE0": 0.032, "r²SCAN": 0.036, "PBEsol": 0.042}, "spin_in_its_sphere_in_HSE06": {"s": 0.003, "p": 0.018}, "isotropic_a_MHz": {"HSE06": 10.3, "DD-PBE0": 10.4, "r²SCAN": 12.8, "PBEsol": 10.6}, "core's_part_of_a_in_HSE06_MHz": -2.92, "axial_b_MHz": {"HSE06": 2.08, "DD-PBE0": 2.06, "r²SCAN": 2.4, "PBEsol": 2.69}, "principal_values_in_HSE06_MHz": [14.5, 9.46, 7.02], "axis_of_b_in_HSE06": "0.13 -0.66 0.74", "quadrupole_coupling_eQVzz/h_MHz": {"HSE06": 3.39, "DD-PBE0": 3.41, "r²SCAN": 3.37, "PBEsol": 3.01}, "η_in_HSE06": 0.16}, {"nucleus": "¹⁴N", "count": 2, "place_Å": "1.10 -0.74 -0.50", "from_the_nearest_atom_with_the_most_spin_Å": 1.42, "neighbours": "1 N at 1.42 Å and 2 B at 1.43 to 1.47 Å", "spin_on_each_atom": {"HSE06": 0.016, "DD-PBE0": 0.016, "r²SCAN": 0.015, "PBEsol": 0.018}, "spin_in_its_sphere_in_HSE06": {"s": -0.002, "p": -0.003}, "isotropic_a_MHz": {"HSE06": -4.74, "DD-PBE0": -4.81, "r²SCAN": -2.93, "PBEsol": -4.37}, "core's_part_of_a_in_HSE06_MHz": -0.09, "axial_b_MHz": {"HSE06": 1.13, "DD-PBE0": 1.13, "r²SCAN": 1.03, "PBEsol": 0.98}, "principal_values_in_HSE06_MHz": [-6.28, -5.46, -2.49], "axis_of_b_in_HSE06": "0.60 0.31 0.74", "quadrupole_coupling_eQVzz/h_MHz": {"HSE06": 3.68, "DD-PBE0": 3.69, "r²SCAN": 3.7, "PBEsol": 3.45}, "η_in_HSE06": 0.39}, {"nucleus": "¹¹B", "count": 2, "place_Å": "-1.49 -2.25 -0.87", "from_the_nearest_atom_with_the_most_spin_Å": 2.84, "neighbours": "3 N at 1.38 to 1.48 Å", "spin_on_each_atom": {"HSE06": 0.016, "DD-PBE0": 0.016, "r²SCAN": 0.017, "PBEsol": 0.022}, "spin_in_its_sphere_in_HSE06": {"p": 0.007}, "isotropic_a_MHz": {"HSE06": -3.07, "DD-PBE0": -3.1, "r²SCAN": -3.22, "PBEsol": -1.22}, "core's_part_of_a_in_HSE06_MHz": -1.38, "axial_b_MHz": {"HSE06": -1.32, "DD-PBE0": -1.31, "r²SCAN": -1.4, "PBEsol": -1.45}, "principal_values_in_HSE06_MHz": [-5.72, -2.17, -1.33], "axis_of_b_in_HSE06": "0.89 -0.20 -0.40", "quadrupole_coupling_eQVzz/h_MHz": {"HSE06": 3.61, "DD-PBE0": 3.62, "r²SCAN": 3.65, "PBEsol": 3.36}, "η_in_HSE06": 0.5}, {"nucleus": "¹¹B", "count": 2, "place_Å": "-0.19 -4.40 -0.64", "from_the_nearest_atom_with_the_most_spin_Å": 4.45, "neighbours": "3 N at 1.44 to 1.46 Å", "spin_on_each_atom": {"HSE06": 0.002, "DD-PBE0": 0.001, "r²SCAN": 0.002, "PBEsol": 0.003}, "spin_in_its_sphere_in_HSE06": {"p": 0.001}, "isotropic_a_MHz": {"HSE06": 1.65, "DD-PBE0": 1.62, "r²SCAN": 2.04, "PBEsol": 2.14}, "core's_part_of_a_in_HSE06_MHz": -0.13, "axial_b_MHz": {"HSE06": 0.38, "DD-PBE0": 0.38, "r²SCAN": 0.41, "PBEsol": 0.4}, "principal_values_in_HSE06_MHz": [2.41, 1.28, 1.25], "axis_of_b_in_HSE06": "-0.07 0.96 0.29", "quadrupole_coupling_eQVzz/h_MHz": {"HSE06": 3.65, "DD-PBE0": 3.67, "r²SCAN": 3.67, "PBEsol": 3.36}, "η_in_HSE06": 0.12}, {"nucleus": "¹¹B", "count": 2, "place_Å": "-2.70 -4.46 -0.62", "from_the_nearest_atom_with_the_most_spin_Å": 5.25, "neighbours": "3 N at 1.42 to 1.45 Å", "spin_on_each_atom": {"HSE06": 0.002, "DD-PBE0": 0.002, "r²SCAN": 0.003, "PBEsol": 0.004}, "spin_in_its_sphere_in_HSE06": {"p": 0.002}, "isotropic_a_MHz": {"HSE06": 0.85, "DD-PBE0": 0.83, "r²SCAN": 1.23, "PBEsol": 1.31}, "core's_part_of_a_in_HSE06_MHz": -0.23, "axial_b_MHz": {"HSE06": 0.24, "DD-PBE0": 0.24, "r²SCAN": 0.29, "PBEsol": 0.32}, "principal_values_in_HSE06_MHz": [1.34, 0.75, 0.47], "axis_of_b_in_HSE06": "0.20 0.85 0.48", "quadrupole_coupling_eQVzz/h_MHz": {"HSE06": 3.7, "DD-PBE0": 3.72, "r²SCAN": 3.73, "PBEsol": 3.42}, "η_in_HSE06": 0.13}], "agreement_between_methods": {"about": "Each is against HSE06. The overlap is 1 − Σ|s − s′|/Σ(|s| + |s′|) over all atoms, and is 1 where their spins are the same. The counts and the mean are over the shells above that have a principal value of 5 MHz or more in HSE06, and the mean is of the changes' sizes, in the principal value whose axis lies nearest to that of HSE06's largest. DD-PBE0 has nearly HSE06's share of exact exchange in this host, so their agreement is little test.", "DD-PBE0": {"overlap_of_the_atoms'_spins": 0.99, "shells_with_the_same_sign_of_a": "6 of 6", "same_strongest_shell": true, "mean_change_in_the_largest_principal_value_percent": 1}, "r²SCAN": {"overlap_of_the_atoms'_spins": 0.97, "shells_with_the_same_sign_of_a": "6 of 6", "same_strongest_shell": true, "mean_change_in_the_largest_principal_value_percent": 13}, "PBEsol": {"overlap_of_the_atoms'_spins": 0.9, "shells_with_the_same_sign_of_a": "6 of 6", "same_strongest_shell": true, "mean_change_in_the_largest_principal_value_percent": 13}}, "host_crystal": {"space_group": "P6_3/mmc", "primitive_cell_Å": ["2.5040 0.0000 0.0000", "-1.2520 2.1685 0.0000", "0.0000 0.0000 6.6610"], "supercell_matrix": [[-2, 3, -1], [-2, 3, 1], [5, 3, -1]], "nearest_image_Å": 12.8}, "run_times": ["a rough start in PBEsol or PBEsol+U, an HSE06 relaxation, and the couplings in HSE06 and then in the three other methods, in VASP (168 atoms): 1,494 s on 16 vCPUs (Intel Xeon)."]}